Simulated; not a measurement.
{"formula": "RbBS3", "space_group": "P2_1/c", "property": "lattice thermal conductivity", "of": {"temperature_K": 300}, "method": {"name": "the phonons' Boltzmann equation with three-phonon, four-phonon and isotope scattering, and wave-like tunnelling between branches, on forces from r²SCAN", "program": "The DFT code, phono3py 4.13 and FourPhonon 1.3, with our own scripts for the force constants", "known_error": "In our test of r²SCAN near 300 K on 44 crystals that are bonded in three dimensions, it lay typically 13% above single crystals' measured values and 50% above polycrystals', and one in ten was off by a factor of 2."}, "notes": ["The conductivity is a mean over directions, for the perfect lattice as it is at 0 K, whether or not that survives to this temperature.", "The force constants were fitted to the forces in 70 randomly displaced supercells, with Born charges found by perturbation theory with r²SCAN.", "The strongest bonds set the cubic forces' share, which says little of a loosely held atom.", "The carriers' medians are weighted by the heat that each mode carries, and that of the free path needn't be the product of the other two. These medians follow whichever modes still carry the heat, so more scattering can raise them.", "The carriers' speed along a direction is only its part that way, and the figures that name no direction are of the mean.", "Branches are counted from the lowest at each wavevector.", "The phonons' mesh has 315 wavevectors, and a listed mode's share of the heat is that of all its equivalent wavevectors together. The modes nearest Γ also stand for the longer waves that the mesh misses, so their shares, and those of the lowest frequencies, depend on the mesh. The four-phonon rates are sampled at random, so the lifetime and share of a mode that is scattered mostly that way can be far off.", "Tunnelling between branches is in the conductivity, and is left out of the shares of the heat and of the medians.", "An element's sites are numbered in the order in which the structure lists them.", "Wavevectors q are in the reciprocal axes of the conventional cell.", "The remaining notes are on the crystal's structure and ground state.", "The gap in r²SCAN is typically 20 to 30% too narrow, by our tests."], "values": {"conductivity_W_per_m_K": 0.96, "conductivity_by_axis_W_per_m_K": {"a": 0.59, "b": 0.54, "c": 1.8}, "principal_conductivities_W_per_m_K": [0.5, 0.54, 1.8], "isotopically_pure_conductivity_W_per_m_K": 0.98, "conductivity_in_100_nm_grains_W_per_m_K": 0.87, "conductivity_by_axis_within_one_100_nm_grain_W_per_m_K": {"a": 0.52, "b": 0.47, "c": 1.7}, "frequency_below_which_heat_is_carried_in_100_nm_grains_cm-1": {"50%": 65, "90%": 259}, "percent_of_heat_by_the_lowest_three_branches_in_100_nm_grains": 34, "lattice_thermal_diffusivity_mm2_per_s": 0.68, "isochoric_heat_capacity_MJ_per_m3_K": 1.4, "heat_carriers": {"median_free_path_nm": 4.8, "median_speed_km_per_s": 1.8, "median_lifetime_ps": 2.8, "percent_of_heat_capacity_that_carries_half_the_heat": 3.5}, "heat_carriers_along_the_best_direction": {"median_speed_km_per_s": 1.8, "median_lifetime_ps": 1.9, "percent_of_heat_capacity_that_carries_half_the_heat": 3.1}, "heat_carriers_along_the_worst_direction": {"median_speed_km_per_s": 1.3, "median_lifetime_ps": 6.6, "percent_of_heat_capacity_that_carries_half_the_heat": 0.31}, "frequency_below_which_heat_is_carried_cm-1": {"50%": 63, "90%": 258}, "percent_of_heat_by_frequency_cm-1": {"0 to 50": 43, "50 to 100": 22, "100 to 150": 3, "150 to 200": 9, "200 to 250": 10, "250 to 300": 8, "over 300": 4}, "percent_of_heat_by_branch": {"1": 11, "2": 13, "3": 15, "4": 2, "5": 2, "6": 0, "7 to 60": 57}, "modes_that_carry_the_most_heat": [{"branch": 3, "at": "q = (0, 0, 1/9)", "equivalent_wavevectors": 2, "frequency_cm-1": 32, "speed_km_per_s": 4.0, "lifetime_ps": 14, "percent_of_heat": 2.8}, {"branch": 3, "at": "q = (0, 1/5, 0)", "equivalent_wavevectors": 2, "frequency_cm-1": 20, "speed_km_per_s": 3.4, "lifetime_ps": 19, "percent_of_heat": 2.4}, {"branch": 3, "at": "q = (1/7, 0, 0)", "equivalent_wavevectors": 2, "frequency_cm-1": 21, "speed_km_per_s": 3.0, "lifetime_ps": 18, "percent_of_heat": 2.2}, {"branch": 3, "at": "q = (1/7, 1/5, 0)", "equivalent_wavevectors": 4, "frequency_cm-1": 30, "speed_km_per_s": 3.1, "lifetime_ps": 8.4, "percent_of_heat": 1.7}, {"branch": 3, "at": "q = (0, 1/5, 1/9)", "equivalent_wavevectors": 4, "frequency_cm-1": 33, "speed_km_per_s": 3.4, "lifetime_ps": 6.6, "percent_of_heat": 1.6}, {"branch": 2, "at": "q = (0, 1/5, 1/9)", "equivalent_wavevectors": 4, "frequency_cm-1": 21, "speed_km_per_s": 2.4, "lifetime_ps": 11, "percent_of_heat": 1.3}, {"branch": 2, "at": "q = (1/7, 1/5, 0)", "equivalent_wavevectors": 4, "frequency_cm-1": 15, "speed_km_per_s": 1.7, "lifetime_ps": 18, "percent_of_heat": 1.2}, {"branch": 2, "at": "q = (1/7, 0, 0)", "equivalent_wavevectors": 2, "frequency_cm-1": 14, "speed_km_per_s": 2.1, "lifetime_ps": 17, "percent_of_heat": 1.0}], "heat_capacity_weighted_anharmonic_linewidth_percent_of_frequency": 3.3, "cubic_forces_at_classical_thermal_displacements_percent_of_harmonic": 17, "four_phonon_percent_of_heat_carrying_phonons_scattering": 15, "tunnelling_percent_of_conductivity": 14}, "structure": {"cell": {"a": 7.128, "b": 11.925, "c": 5.83, "beta": 105.04}, "sites": [["Rb", "4e", 0.2412, 0.0802, 0.2976], ["B", "4e", 0.2084, 0.7317, 0.1839], ["S", "4e", 0.0557, 0.6962, 0.8731], ["S", "4e", 0.31, 0.5972, 0.348], ["S", "4e", 0.4337, 0.6772, 0.6689]], "relaxed_in": "r²SCAN", "starting_structure": "a measured one from the Crystallography Open Database"}, "ground_state": {"method": "r²SCAN", "program": "dft", "energy_above_hull_meV_per_atom": 0, "magnetic_order": "none"}, "notes_on_the_results": {"notes": ["The direction of the lowest principal value lies along the normal to b and c.", "The conductivity would be 18% higher without four-phonon scattering, and 1% lower in the relaxation-time approximation.", "Our own correction for the longest sound waves, which phono3py's mesh samples poorly, gives 8% of the conductivity.", "The grains' walls are taken to scatter every phonon. The conductivity in grains includes 0.13 W/(m K) of tunnelling, which was calculated again with the walls' scattering added to the modes' widths. The values by axis within one grain include tunnelling.", "Tunnelling isn't calculated again for the mean values without four-phonon scattering and with one isotope of each element, but is held at 0.13 W/(m K).", "By the fitted force constants, the lowest optical mode at Γ is 38 cm⁻¹, moving the atoms mostly along c, with 84% of its kinetic energy on Rb and 16% on S; and the lowest mode of the waves that double the cell, at q = (0, 1/2, 0), is 23 cm⁻¹, moving the atoms mostly along c, with 48% of its kinetic energy on S (17% on S1 and 16% on S3) and 46% on Rb. Under 40 cm⁻¹ the fit can be off by tens of cm⁻¹, and can hide a weak instability. A mode can be low because its atoms are heavy, so these shares needn't show which atom is held most loosely.", "A separate calculation of its harmonic spectrum, by frozen waves, found no imaginary mode at its own wavevectors."]}, "run_times": {"this_property": ["Drawing of randomly displaced supercells: 2 s on 4 vCPUs (AMD EPYC).", "r²SCAN single point, 74 runs: from 7 s (60 atoms, 6 k-points) to 26 s (100 atoms, 2×2×2 k-mesh) on 16 vCPUs (AMD EPYC), summing to 17 min.", "r²SCAN DFPT permittivity and Born charges with their ground state (20 atoms, 40 k-points, further k-points of its own for the field's response): 20 s on 16 vCPUs (AMD EPYC).", "phono3py and FourPhonon, phonon Boltzmann transport with three-phonon scattering and randomly sampled four-phonon processes, after a fit of force constants to given forces (20 atoms, 315 three-phonon q-points): 5.8 min on 16 vCPUs (AMD EPYC).", "Together these used 6.1 vCPU-hours."]}}